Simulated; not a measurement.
{"formula": "C9H12ClCuN5O6", "space_group": "P-1", "property": "effective masses", "method": {"name": "r²SCAN+rVV10 without spin–orbit coupling or phonons, as the bare bands' conductivity masses, averaged over each edge's carriers at 300 K", "program": "The DFT code and BoltzTraP2 26.3.1"}, "notes": ["A carrier's mass is the harmonic mean over directions.", "The distance to the next band is the least at one k-point, among the states within 0.1 eV of the edge.", "A density-of-states mass is that of one band with both spins which would hold as many carriers.", "The moments are held in their order, which a real crystal may have lost at 300 K. Another order, even of nearly the same energy, can halve or double a heavy mass.", "Values are capped at 50 mₑ. A heavier mass is only rough, and the interpolation's noise can make it far too light.", "Coordinates of k are in the reciprocal axes of the conventional cell.", "The remaining notes are on the crystal's structure and ground state.", "Without a U, the gap in r²SCAN+rVV10 of a compound with moments on an open d shell can be several times too narrow.", "r²SCAN+rVV10 can choose the wrong magnetic order, or give one to a crystal that really has none."], "caution": "Some of these results are doubtful; see the notes after them.", "structure": {"cell": {"a": 6.745, "b": 6.991, "c": 15.762, "alpha": 85.49, "beta": 86.89, "gamma": 65.42}, "sites": [["Cu", "1a", 0, 0, 0], ["Cu", "1d", 0.5, 0, 0], ["C", "2i", 0.0492, 0.1445, 0.8178], ["C", "2i", 0.06, 0.214, 0.6361], ["C", "2i", 0.0643, 0.234, 0.544], ["C", "2i", 0.0607, 0.2636, 0.3683], ["C", "2i", 0.1314, 0.7086, 0.5866], ["C", "2i", 0.1276, 0.7249, 0.4985], ["C", "2i", 0.254, 0.2099, 0.4967], ["C", "2i", 0.2542, 0.2226, 0.4087], ["C", "2i", 0.3808, 0.1216, 0.8156], ["O", "2i", 0.1253, 0.6572, 0.9318], ["O", "2i", 0.2768, 0.9218, 0.0525], ["O", "2i", 0.2733, 0.3462, 0.0526], ["O", "2i", 0.42, 0.7274, 0.7455], ["O", "2i", 0.413, 0.5994, 0.286], ["O", "2i", 0.4622, 0.5191, 0.1535], ["N", "2i", 0.1198, 0.1009, 0.8959], ["N", "2i", 0.2101, 0.16, 0.7654], ["N", "2i", 0.2295, 0.1841, 0.6781], ["N", "2i", 0.3278, 0.0868, 0.8945], ["N", "2i", 0.4852, 0.4621, 0.2329], ["H", "2i", 0.0934, 0.773, 0.3333], ["H", "2i", 0.1099, 0.8344, 0.2012], ["H", "2i", 0.185, 0.542, 0.9766], ["H", "2i", 0.1407, 0.3332, 0.0752], ["H", "2i", 0.2488, 0.6345, 0.893], ["H", "2i", 0.279, 0.6749, 0.6204], ["H", "2i", 0.2749, 0.7042, 0.4615], ["H", "2i", 0.3381, 0.779, 0.0776], ["H", "2i", 0.3386, 0.3872, 0.0978], ["H", "2i", 0.4012, 0.1803, 0.53], ["H", "2i", 0.3998, 0.2035, 0.371], ["H", "2i", 0.4668, 0.8781, 0.2081], ["Cl", "2i", 0.0593, 0.2836, 0.2576]], "relaxed_in": "r²SCAN+rVV10", "starting_structure": "a measured one from the Crystallography Open Database"}, "values": {"electron_mass_mₑ": 6.0, "electron_masses_by_direction_mₑ": {"along a": 2.4, "at 17° from the normal to the ab plane": 14, "at 21° from the normal to the ac plane": "over 50"}, "electron_density_of_states_mass_mₑ": 3.6, "effective_density_of_conduction_states_at_300_K_per_cm3": 1.7e+20, "conduction_bottom_at": "zone-boundary point k = (0.5, 0.5, 0.5)", "distance_to_the_next_conduction_band_of_its_spin_eV": 0.03, "distance_to_the_conduction_bottom_of_the_other_spin_eV": 0.09, "hole_mass_mₑ": "over 50", "hole_masses_by_direction_mₑ": {"at 3° from a": "over 50", "at 4° from the normal to the ac plane": "over 50", "normal to the ab plane": "over 50"}, "hole_density_of_states_mass_mₑ": 16, "effective_density_of_valence_states_at_300_K_per_cm3": 1.6e+21, "valence_top_at": "zone-boundary point k = (0, 0.5, 0.5)", "distance_to_the_next_valence_band_of_its_spin_eV": 0.05, "distance_to_the_valence_top_of_the_other_spin_eV": 0.02}, "ground_state": {"method": "r²SCAN+rVV10", "program": "dft", "energy_above_hull_meV_per_atom": 378, "magnetic_order": "ferrimagnetic"}, "notes_on_the_results": {"notes": ["Electrons, whose edge lies at the zone-boundary point k = (0.5, 0.5, 0.5): 2.41 mₑ along a, 13.8 at 17° from the normal to the ab plane and 59 at 21° from the normal to the ac plane, with a harmonic mean of 5.96. Their density-of-states mass, that of one band with both spins which would hold as many carriers as all their valleys do, is 3.57 mₑ. At the edge's own wavevector, the next band of its spin lies 0.16 eV higher. Among the states within 0.1 eV of the edge, that vertical distance falls to about 0.03 eV. The other spin's edge lies about 0.09 eV higher.", "Holes, whose edge lies at the zone-boundary point k = (0, 0.5, 0.5): 77 mₑ at 3° from a, 760 at 4° from the normal to the ac plane and 12000 normal to the ab plane, with a harmonic mean of 210. Their density-of-states mass, that of one band with both spins which would hold as many carriers as all their valleys do, is 15.9 mₑ. At the edge's own wavevector, the next band of its spin lies 0.06 eV lower. Among the states within 0.1 eV of the edge, that vertical distance falls to about 0.05 eV. The other spin's edge lies about 0.02 eV lower.", "HSE06 puts the conduction bottom at zone-boundary point k = (0.5, 0.5, 0), so the electrons' masses may differ from these.", "HSE06 puts the valence top at zone-boundary point k = (0, 0, 0.5), so the holes' masses may differ from these.", "The gap of these bands, 1.93 eV, is well under HSE06's, 3.64, but HSE06 can overstate the gaps of such compounds, so either may be the nearer.", "The remaining notes are on the crystal's structure and ground state.", "Its opposed Cu moments are equal, as in an antiferromagnet, and it counts as ferrimagnetic only because no symmetry relates their sites."], "on_the_method": {"known_error": "We have no test on magnets or on bands as narrow as its electrons' and holes', whose masses depend strongly on the functional, and whose real carriers often hop as small polarons."}}, "run_times": {"this_property": ["r²SCAN+rVV10 single point with band energies, 4 runs (68 atoms, 60 k-points, spin-polarised): from 81 s (bands at 50 k-points) to 3.5 min (bands at 320 k-points) on 16 vCPUs (AMD EPYC), summing to 10 min.", "BoltzTraP2, band interpolation and Boltzmann transport (68 atoms, 10 bands, 221 irreducible k-points): 3 s on 4 vCPUs (AMD EPYC).", "Together these used 2.8 vCPU-hours."]}}